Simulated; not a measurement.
{"material": "Fm-3m TaC(100) on P6₃/mmc Pr(0001)", "family": "joints between two conductors", "design": {"substrate": "Pr", "film": "TaC", "fit": 1}, "method": "One abrupt interface between two stoichiometric slabs in vacuum, at 0 K, with the film strained to the substrate. Indices are on the axes of each space group's standard setting. Each crystal was relaxed beforehand in r²SCAN+rVV10 in VASP. The learned potential PET-MAD ranked its faces and endings, and with D3 chose the arrangement, and but for magnetic metals and some other magnets set the film's thinning and inner displacements and each slab's far face, which DFT holds as they are. r²SCAN+rVV10 in our DFT code (PAW, 480 eV, dipole correction) relaxed up to 6 Å on each side of the interface, and the same atoms of each slab alone, for up to three pairs of endings. The values are those of the pair with the highest work of separation less the cost of its two cuts, which is the potential's less what the bare slabs gain in DFT.", "check_against_measurements": {"summary": "The works were compared with published values for 30 pairs. The 6 pairs of solid elements, whose values rest on estimated surface energies, were 0.27 J/m² off (root mean square), but the 24 of a metal on a carbide, nitride or boride, mostly measured as liquid drops and then raised by 28% (the median by which the solid metals' calculated surface energies exceed their liquids' measured surface tensions), were 1.3 J/m² too high on average, and their differences hardly beat predicting none (1.15 against 1.26 J/m²). The work functions of 41 faces, nearly all of elements, were 0.31 eV off, and 0.11 eV too low on average. Works between other compounds, and the distance, are unchecked. About a fifth of the library was added after this comparison: most of its magnets, ordered alloys and semimetals, every crystal of over 24 atoms, and those with Pr, Nd or a noble gas.", "properties": {"work of separation": {"bar": "missed, with an error in a change of 1.18 J/m², against a bar of 0.45 and 1.44 for predicting no change", "least_change_taken_as_resolved": "1.45 J/m²"}, "contact potential": {"bar": "missed, with an error in a change of 0.41 eV, against a bar of 0.30 and 0.82 for predicting no change", "least_change_taken_as_resolved": "0.45 eV"}}}, "warnings": ["The 4f electrons of Pr are held in the core, as for a trivalent atom, by pslibrary's PAW files with an added f projector that was set by agreement with VASP.", "Nothing tests how far the two crystals would react in time, or whether this interface could be grown. Other faces, endings or oxygen contents can give very different values."], "caution": "Some of these results are doubtful; see the notes after them.", "substrate": {"formula": "Pr", "space_group": "P6_3/mmc", "lattice_lengths_A": [3.727, 3.727, 11.948], "face": "(0001)", "cells_in_the_ending": 1, "outer_planes_before_relaxing": "Pr, Pr at 3.0 Å", "bare_work_function_eV": 3.36}, "film": {"formula": "TaC", "space_group": "Fm-3m", "lattice_lengths_A": [4.455, 4.455, 4.455], "face": "(100)", "cells_in_the_ending": 1, "outer_planes_before_relaxing": "TaC, TaC at 2.2 Å", "on_the_relaxed_bare_face": "each element's outermost atom lies at a depth of 0.0 Å for C and 0.2 Å for Ta", "note": "The lattice lengths are the unstrained crystal's, and the bare levels the strained film's.", "bare_work_function_eV": 3.68}, "fit": "6 cells of TaC(100) on 5 of Pr(0001), with [01-1] along [1-100], in 60.2 Å² and 92 atoms; the film is strained by +2.5% and −1.4% in the plane and +0.1% along its normal", "values": {"work_of_separation_J_per_m2": 2.64, "shortest_distance_across_A": 2.57, "contact_potential_eV": 0.31}, "standard_errors": {}, "definitions": {"work_of_separation_J_per_m2": "The energy to part the interface into two relaxed slabs, with the film still strained.", "shortest_distance_across_A": "The shortest distance between an atom of the substrate and one of the film.", "contact_potential_eV": "The film's work function less the substrate's, on the bare faces that join."}, "search": ["the learned potential PET-MAD, with D3's dispersion, relaxed 32 placings, and has a work of separation of 2.51 J/m² for this one", "Pr ends, before relaxing and in one cell of its face, in Pr, Pr at 3.0 Å", "TaC ends, before relaxing and in one cell of its face, in TaC, TaC at 2.2 Å", "the potential has no spin, and was given La in place of Pr"], "other_endings": [], "bonding": "shortest distance across 2.57 Å (C–Pr, the film's atom first); contacts within 1.17 times their covalent radii and 0.7 Å of both atoms' shortest: C–Pr 10.0 per nm² at 2.57–3.10 Å, Ta–Pr 6.6 per nm² at 3.24–3.28 Å", "structure": {"cell_A": [[0.0, 6.456, 0.0], [-9.318, -3.228, 0.0], [0.0, 0.0, 35.84]], "symbols": "Pr Pr Pr Pr Pr Pr Pr Pr Pr Pr Pr Pr Pr Pr Pr Pr Pr Pr Pr Pr Ta C Ta C Ta C Ta C Ta C Ta C Ta C Ta C Ta C Ta C Ta C Ta C Ta C Ta C Ta C Ta C Ta C Ta C Ta C Ta C Ta C Ta C Ta C Ta C Ta C Ta C Ta C Ta C Ta C Ta C Ta C Ta C Ta C Ta C Ta C Ta C", "substrate_atoms": 20, "positions_from_the_learned_potential_A": [[-7.45, 2.15, 6.69], [-7.44, -0.01, 9.48], [-7.12, 2.02, 12.47], [-0.35, 3.72, 15.32], [-3.72, 2.15, 6.69], [-3.72, -0.01, 9.48], [-3.41, 2.04, 12.34], [-6.27, 0.5, 15.31], [-5.59, -1.08, 6.69], [-5.58, 3.22, 9.48], [-5.24, -1.2, 12.47], [-8.41, -2.75, 15.4], [-9.31, -1.08, 6.69], [-9.31, 3.22, 9.48], [-9.0, -1.18, 12.32], [-2.86, 0.5, 15.31], [-1.86, 5.37, 6.69], [-1.85, 3.22, 9.48], [-1.52, 5.26, 12.52], [-4.13, 3.76, 15.4], [-0.04, 3.71, 28.93], [-7.81, 2.1, 29.15], [-7.81, -1.13, 26.8], [-0.05, 3.71, 26.87], [-0.05, 3.71, 24.63], [-1.6, 2.1, 24.63], [-7.82, -1.13, 22.42], [-0.05, 3.71, 22.41], [-0.06, 3.72, 20.19], [-7.81, -1.12, 20.2], [-7.8, -1.11, 18.11], [-0.05, 3.72, 17.93], [-0.04, 0.49, 28.93], [-7.81, -1.13, 29.15], [-7.81, 2.1, 26.8], [-0.05, 0.48, 26.87], [-0.05, 0.48, 24.63], [-1.6, 5.33, 24.63], [-7.82, 2.1, 22.42], [-0.05, 0.49, 22.41], [-0.03, 0.48, 20.18], [-7.81, 2.1, 20.2], [-7.79, 2.09, 18.11], [-0.03, 0.49, 17.92], [-3.15, 3.71, 28.93], [-1.6, 5.33, 29.15], [-1.6, 2.1, 26.8], [-3.15, 3.71, 26.87], [-3.15, 3.71, 24.63], [-4.71, 2.1, 24.63], [-1.6, 2.1, 22.42], [-3.15, 3.71, 22.41], [-3.17, 3.72, 20.18], [-1.6, 2.1, 20.17], [-1.59, 2.1, 18.08], [-3.16, 3.72, 17.91], [-3.15, 0.49, 28.93], [-1.6, 2.1, 29.15], [-1.6, 5.32, 26.8], [-3.15, 0.48, 26.87], [-3.15, 0.48, 24.63], [-4.71, -1.13, 24.63], [-1.6, 5.33, 22.42], [-3.15, 0.49, 22.41], [-3.14, 0.48, 20.19], [-1.6, 5.33, 20.17], [-1.6, 5.33, 18.08], [-3.14, 0.49, 17.93], [-6.25, 3.71, 28.93], [-4.7, -1.13, 29.15], [-4.7, 2.1, 26.8], [-6.26, 3.71, 26.87], [-6.26, 3.71, 24.63], [-7.81, 2.1, 24.63], [-4.7, 2.1, 22.42], [-6.26, 3.71, 22.41], [-6.26, 3.72, 20.21], [-4.7, 2.1, 20.2], [-4.7, 2.09, 18.11], [-6.25, 3.72, 17.79], [-6.25, 0.49, 28.93], [-4.7, 2.1, 29.15], [-4.7, -1.13, 26.8], [-6.26, 0.48, 26.87], [-6.26, 0.48, 24.63], [-7.81, -1.13, 24.63], [-4.7, -1.13, 22.42], [-6.26, 0.48, 22.41], [-6.26, 0.49, 20.19], [-4.71, -1.12, 20.2], [-4.72, -1.1, 18.11], [-6.25, 0.49, 17.92]], "relaxed_positions_A": [[-7.45, 2.15, 6.69], [-7.44, -0.01, 9.48], [-7.42, 2.11, 12.47], [0.22, 4.06, 15.6], [-3.72, 2.15, 6.69], [-3.72, -0.01, 9.48], [-3.76, 2.13, 12.45], [-5.61, 0.88, 15.61], [-5.59, -1.08, 6.69], [-5.58, 3.22, 9.48], [-5.57, -1.17, 12.53], [-7.59, -2.38, 15.59], [-9.31, -1.08, 6.69], [-9.31, 3.22, 9.48], [-9.37, -1.13, 12.52], [-2.08, 0.85, 15.6], [-1.86, 5.37, 6.69], [-1.85, 3.22, 9.48], [-1.78, 5.34, 12.54], [-3.48, 4.06, 15.6], [0.52, 4.09, 29.2], [-7.24, 2.47, 29.42], [-7.25, -0.76, 27.07], [0.52, 4.08, 27.15], [0.52, 4.09, 24.9], [-1.03, 2.47, 24.9], [-7.25, -0.75, 22.66], [0.52, 4.09, 22.7], [0.52, 4.08, 20.48], [-7.25, -0.75, 20.46], [-7.24, -0.75, 18.37], [0.51, 4.08, 18.18], [0.52, 0.86, 29.2], [-7.24, -0.76, 29.42], [-7.25, 2.47, 27.07], [0.52, 0.86, 27.15], [0.52, 0.86, 24.9], [-1.03, 5.7, 24.9], [-7.24, 2.46, 22.66], [0.52, 0.86, 22.69], [0.52, 0.86, 20.47], [-7.24, 2.47, 20.46], [-7.24, 2.46, 18.37], [0.53, 0.86, 18.1], [-2.58, 4.09, 29.2], [-1.03, 5.7, 29.42], [-1.03, 2.47, 27.07], [-2.59, 4.08, 27.15], [-2.59, 4.09, 24.9], [-4.14, 2.47, 24.9], [-1.04, 2.48, 22.66], [-2.59, 4.09, 22.7], [-2.59, 4.09, 20.47], [-1.04, 2.47, 20.46], [-1.03, 2.48, 18.36], [-2.6, 4.08, 18.14], [-2.58, 0.86, 29.2], [-1.03, 2.47, 29.42], [-1.03, 5.7, 27.07], [-2.59, 0.86, 27.15], [-2.59, 0.86, 24.9], [-4.14, -0.76, 24.9], [-1.03, 5.7, 22.67], [-2.58, 0.86, 22.7], [-2.59, 0.86, 20.48], [-1.03, 5.7, 20.45], [-1.03, 5.7, 18.36], [-2.58, 0.85, 18.17], [-5.69, 4.09, 29.2], [-4.14, -0.76, 29.42], [-4.14, 2.47, 27.07], [-5.69, 4.08, 27.15], [-5.69, 4.09, 24.9], [-7.25, 2.47, 24.9], [-4.13, 2.46, 22.66], [-5.69, 4.09, 22.69], [-5.7, 4.09, 20.48], [-4.14, 2.47, 20.46], [-4.15, 2.46, 18.37], [-5.69, 4.08, 18.03], [-5.69, 0.86, 29.2], [-4.14, 2.47, 29.42], [-4.14, -0.76, 27.07], [-5.69, 0.86, 27.15], [-5.69, 0.86, 24.9], [-7.25, -0.76, 24.9], [-4.14, -0.75, 22.66], [-5.69, 0.86, 22.71], [-5.69, 0.85, 20.49], [-4.14, -0.76, 20.46], [-4.15, -0.76, 18.37], [-5.69, 0.86, 18.18]], "largest_force_eV_per_A": 0.04}, "notes_on_the_results": {"warnings": ["The joined cell has rearranged, moving an atom of Pr in Pr by 2.3 Å, and another search could end elsewhere.", "Alone, the slab of Pr has rearranged, moving an atom of Pr by 2.1 Å, much as in the joined cell. Its bare levels are that slab's, and the work is measured against it."]}, "run_times": ["structure search with the learned potential PET-MAD and D3 (92 atoms): 168 s on 16 vCPUs (AMD EPYC).", "r²SCAN+rVV10 relaxation of a slab in our DFT code (92 atoms): 1,275 s on 16 vCPUs (AMD EPYC).", "r²SCAN+rVV10 relaxation of a slab in our DFT code, 2 runs (72 to 92 atoms): 58 to 220 s each on 16 vCPUs (AMD EPYC).", "r²SCAN+rVV10 single point of a slab in our DFT code, 2 runs (72 to 92 atoms): 25 to 213 s each on 16 vCPUs (AMD EPYC).", "r²SCAN+rVV10 relaxation of a slab in our DFT code (20 atoms): 250 s on 16 vCPUs (AMD EPYC).", "r²SCAN+rVV10 single point of a slab in our DFT code (20 atoms): 62 s on 16 vCPUs (AMD EPYC)."]}